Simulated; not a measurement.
{"formula": "La3Sc2Zn3", "space_group": "Immm", "property": "a calculation that gave no result", "of": {"calculation": "the spins' linear response", "settings": {"transition": "Néel", "functional": "r2SCAN"}}, "method": {"name": "the spins' linear response, for the crystal as relaxed in r²SCAN", "program": "dft"}, "caution": "The crystal's structure or ground state is in some doubt; see the notes after the results.", "structure": {"cell": {"a": 3.612, "b": 5.338, "c": 21.46}, "sites": [["La", "2a", 0, 0, 0], ["La", "4j", 0.5, 0, 0.3777], ["Sc", "4i", 0, 0, 0.2343], ["Zn", "2c", 0.5, 0.5, 0], ["Zn", "4j", 0.5, 0, 0.1339]], "relaxed_in": "r²SCAN", "starting_structure": "a calculated one from the Alexandria database"}, "ground_state": {"method": "r²SCAN", "program": "dft", "energy_above_hull_meV_per_atom": 67, "magnetic_order": "antiferromagnetic", "kind_of_order_is_decided_in_this_method": false}, "notes_on_the_results": {"notes": ["The calculation in r²SCAN gave no ordering temperature. The response couldn't be completed, as happens where a moment dies on the finer mesh or the state is unstable, so there are no values.", "The remaining notes are on the crystal's structure and ground state.", "The magnetic order is undecided, since the lowest states are too close to rank with confidence. DFT often gives a metal weak moments that the real one lacks, so this one's may not be real."]}, "run_times": {"this_calculation": ["r²SCAN single point (16 atoms, 40 k-points, spin-polarised, light settings): 13 s on 16 vCPUs (Intel Xeon).", "r²SCAN single point with exchange couplings, stopped by an error (16 atoms, 225 k-points, spin-polarised): 4.7 min on 16 vCPUs (Intel Xeon).", "Together these used 78 vCPU-minutes."]}}